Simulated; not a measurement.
{"formula": "HfNi7As2", "space_group": "I4/mmm", "property": "relaxed structure and formation energy", "method": {"name": "r²SCAN", "program": "dft", "known_error": "On magnetic metals in our tests, it missed measured formation enthalpies by 0.08 eV per atom and volumes by 2% on average. Its competing phases and elements may have used any of our builds. Put on one zero, their energies agreed within 0.13 meV per atom in nine of ten, but about one magnetic run in fifty ended in another state."}, "notes": ["A learned potential took the relaxation's first steps, and DFT finished it. No distortion of lower symmetry was looked for, except any that an order of spins or orbitals brings, so the crystal may be unstable against one.", "The values with spin–orbit coupling rest on a further run, with no atom moved and the spins started along c. All the others leave it out.", "The hull is built from a list of measured and predicted phases of these elements, in the same method. Most of those were relaxed by a learned potential and then loosely by DFT, which in a few left the potential's cell as it was.", "In our tests the cohesive energies of 22 transition metals missed by 0.4 eV per atom on average, and a compound carries its elements' errors in proportion.", "The states at the Fermi level are averaged over about 0.1 eV.", "A label such as Ni1 counts that element's sites, in the structure's order.", "The formation energy is relative to hcp Hf, ferromagnetic fcc Ni and black As (not its usual form).", "Our list of phases has no other structure of this formula, so none was compared."], "caution": "Some of these results are doubtful; see the notes after them.", "values": {"formation_energy_eV_per_atom": -0.315, "energy_above_hull_meV_per_atom": 47, "cohesive_energy_eV_per_atom": 4.78, "band_gap_eV": 0.0, "states_at_fermi_level_per_eV_per_atom": 0.38, "unenhanced_sommerfeld_coefficient_mJ_per_K2_per_mol_of_atoms": 0.88, "density_g_per_cm3": 9.43, "volume_Å3_per_atom": 13.02, "magnetic_order": "ferromagnetic", "kind_of_order_is_decided_in_this_method": false, "net_moment_μB_per_formula_unit": 0.76, "formation_energy_with_spin_orbit_eV_per_atom": -0.317, "band_gap_with_spin_orbit_eV": 0.0, "states_at_fermi_level_with_spin_orbit_per_eV_per_atom": 0.38, "dimensions_of_bonding": 3, "is_polar": false, "nearest_neighbours_Å": {"Ni–As": 2.35, "Hf–Ni": 2.62}, "neighbours": {"Hf": "12 Ni at 2.62 Å [cuboctahedron]", "Ni1": "4 Hf at 2.62 Å and 8 Ni at 2.62 Å [cuboctahedron]", "Ni2": "4 As at 2.35 Å and 6 Ni (4 at 2.62 and 2 at 2.88 Å) [NiAs₄ tetrahedron, angles 104 to 112°]", "Ni3": "2 As at 2.35 Å (104° apart), 7 Ni (6 at 2.62 and 1 at 2.88 Å) and 2 Hf at 2.62 Å", "As": "8 Ni at 2.35 Å [AsNi₈ cube]"}, "shortest_distances_of_other_pairs_Å": {"Hf–Hf": 3.71}, "lowest_mixture_of_other_formulas": [{"formula": "Hf3Ni7As4", "space_group": "C2/m", "share_of_atoms": 0.467, "formation_energy_eV_per_atom": -0.669, "structure_is_by_analogy": true}, {"formula": "Ni", "share_of_atoms": 0.307}, {"formula": "Ni12As5", "space_group": "I4/m", "share_of_atoms": 0.227, "formation_energy_eV_per_atom": -0.224, "structure_is_by_analogy": true}], "energy_above_that_mixture_meV_per_atom": 47}, "structure": {"cell": {"a": 3.707, "c": 18.946}, "sites": [["Hf", "2a", 0, 0, 0], ["Ni", "2b", 0, 0, 0.5], ["Ni", "4d", 0, 0.5, 0.25], ["Ni", "8g", 0, 0.5, 0.0981], ["As", "4e", 0, 0, 0.3259]], "relaxed_in": "r²SCAN", "before_relaxation": {"source": "a calculated one from the Alexandria database", "space_group": "I4/mmm", "cell": {"a": 3.787, "c": 18.698}, "sites": [["Hf", "2a", 0, 0, 0], ["Ni", "2b", 0, 0, 0.5], ["Ni", "4d", 0, 0.5, 0.25], ["Ni", "8g", 0, 0.5, 0.0989], ["As", "4e", 0, 0, 0.3252]]}}, "notes_on_the_results": {"notes": ["Through its 4 As, Ni2 shares edges with 6 Ni, and corners with 16 Ni (Ni–As–Ni 104 to 180°). Through its 2 As, Ni3 shares an edge with 1 Ni, and corners with 12 Ni (Ni–As–Ni 68 to 180°). That count leaves out Hf.", "The magnetic order is undecided, since the lowest states are too close to rank with confidence. DFT often gives a metal weak moments that the real one lacks, so this one's may not be real."]}, "run_times": {"relaxation_and_ground_state": ["The learned potential PET-OMat, first guess at the structure, which DFT may not use (10 atoms): 8 s on 4 vCPUs (AMD EPYC).", "r²SCAN single point, 9 runs: from 9 s (10 atoms, 72 k-points, spin-polarised) to 46 s (20 atoms, 128 k-points, spin-polarised, light settings) on 4 vCPUs (AMD EPYC), summing to 3.8 min.", "r²SCAN single point, 5 runs (spin-polarised): from 17 s (10 atoms, 784 k-points) to 1.7 min (40 atoms, 128 k-points, light settings) on 16 vCPUs (AMD EPYC), summing to 4.6 min.", "r²SCAN relaxation (10 atoms, 288 k-points, spin-polarised, 5 steps): 13 s on 16 vCPUs (AMD EPYC).", "r²SCAN single point (10 atoms, 256 k-points, spin-polarised, light settings): 3.5 min on 4 vCPUs (AMD EPYC).", "r²SCAN single point, 3 runs (20 atoms, spin-polarised, light settings): from 55 s (128 k-points) to 62 s (196 k-points) on 16 vCPUs (AMD EPYC), summing to 2.9 min.", "r²SCAN single point with band energies (10 atoms, 784 k-points, bands at 157 k-points, spin-polarised): 23 s on 16 vCPUs (AMD EPYC).", "r²SCAN single point with density of states (10 atoms, 144 k-points, 1,152-point k-mesh for the density of states, spin-polarised): 15 s on 16 vCPUs (AMD EPYC).", "r²SCAN+SOC single point with density of states (10 atoms, 144 k-points, 1,152-point k-mesh for the density of states): 36 s on 16 vCPUs (AMD EPYC).", "Together these used 2.9 vCPU-hours."]}}